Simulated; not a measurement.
{"formula": "K2Be2O3", "space_group": "P2_1/c", "property": "relaxed structure and formation energy", "method": {"name": "r²SCAN", "program": "dft", "known_error": "On oxides and halides in our tests, it missed measured formation enthalpies by 0.07 eV per atom and volumes by 1% on average. Its competing phases and elements may have used any of our builds. Put on one zero, their energies agreed within 0.13 meV per atom in nine of ten, but about one magnetic run in fifty ended in another state."}, "notes": ["DFT took every step of the relaxation. No distortion of lower symmetry was looked for, except any that an order of spins or orbitals brings, so the crystal may be unstable against one.", "The hull is built from a list of measured and predicted phases of these elements, in the same method. Most of those were relaxed by a learned potential and then loosely by DFT, which in a few left the potential's cell as it was.", "A label such as O1 counts that element's sites, in the structure's order.", "The formation energy is relative to bcc K, hcp Be and O₂ molecules.", "The gap in r²SCAN is typically 20 to 30% too narrow, by our tests."], "caution": "Some of these results are doubtful; see the notes after them.", "structure": {"cell": {"a": 5.247, "b": 6.746, "c": 5.255, "beta": 94.78}, "sites": [["K", "4e", 0.2571, 0.1168, 0.4729], ["Be", "4e", 0.2123, 0.6587, 0.496], ["O", "2a", 0, 0, 0], ["O", "4e", 0.31, 0.733, 0.2442]], "relaxed_in": "r²SCAN", "before_relaxation": {"source": "a guess, made by putting other elements into a known structure and scaling its cell", "space_group": "P2_1/c", "cell": {"a": 5.161, "b": 5.546, "c": 5.597, "beta": 113.08}, "sites": [["K", "4e", 0.1897, 0.1285, 0.428], ["Be", "4e", 0.329, 0.6033, 0.5689], ["O", "2a", 0, 0, 0], ["O", "4e", 0.4101, 0.6456, 0.2915]]}}, "values": {"formation_energy_eV_per_atom": -2.301, "energy_above_hull_meV_per_atom": 13, "cohesive_energy_eV_per_atom": 4.85, "band_gap_eV": 4.13, "gap_is_direct": false, "least_direct_gap_eV": 4.32, "density_g_per_cm3": 2.58, "volume_Å3_per_atom": 13.24, "magnetic_order": "none", "dimensions_of_bonding": 3, "is_polar": false, "nearest_neighbours_Å": {"Be–O": 1.54, "K–O": 2.74}, "neighbours": {"K": "8 O at 2.74 to 3.28 Å, 4 Be at 2.91 to 3.16 Å and 4 K (1 at 2.99, 1 at 3.16 and 2 at 3.18 Å) [1 more O at 3.58 Å]", "Be": "3 O (2 at 1.54 and 1 at 1.55 Å) [BeO₃ trigonal plane]", "O1": "2 Be at 1.55 Å (180° apart) and 6 K (2 at 2.84, 2 at 2.92 and 2 at 3.28 Å)", "O2": "2 Be at 1.54 Å (140° apart) and 4 K at 2.74 to 2.88 Å"}, "shortest_distances_of_other_pairs_Å": {"Be–Be": 2.9}, "lowest_mixture_of_other_formulas": [{"formula": "K4Be3O5", "space_group": "C2/c", "share_of_atoms": 0.857, "formation_energy_eV_per_atom": -2.203, "structure_is_from": "the Materials Project"}, {"formula": "BeO", "space_group": "P6_3mc", "share_of_atoms": 0.143, "formation_energy_eV_per_atom": -2.978, "structure_is_from": "the Materials Project"}], "energy_above_that_mixture_meV_per_atom": 13}, "notes_on_the_results": {"notes": ["The crystal's relaxation moved far from the starting structure.", "Through its 3 O, Be shares corners with 3 Be (Be–O–Be 140 to 180°). That count leaves out K.", "Started from a learned potential's guess instead, DFT relaxes the crystal into another form, which isn't clearly lower.", "Another structure of this formula, one from the Materials Project in space group P2_1/c too but with its atoms arranged differently, lies 48 meV per atom above the crystal.", "No moments survive from a start with parallel spins.", "The band gap is indirect, from the zone-boundary point k = (0.5, 0, 0) to Γ. The least direct gap lies at Γ. Here k is in the reciprocal axes of the conventional cell."]}, "run_times": {"relaxation_and_ground_state": ["The learned potential PET-MAD, first guess at the structure, which DFT may not use (14 atoms): 16 s on 4 vCPUs (AMD EPYC).", "r²SCAN single point, 3 runs (14 atoms): from 8 s (60 k-points, spin-polarised) to 21 s (224 k-points) on 4 vCPUs, summing to 46 s.", "r²SCAN relaxation, 3 runs (14 atoms): from 7 s (60 k-points, 4 steps) to 8 s (40 k-points, 7 steps) on 16 vCPUs, summing to 22 s.", "r²SCAN relaxation, 2 runs (14 atoms): 9 s (36 k-points, 2 steps) and 18 s (40 k-points, 10 steps) on 4 vCPUs (Intel Xeon).", "r²SCAN single point with band energies (14 atoms, 60 k-points, bands at 129 k-points): 7 s on 16 vCPUs (Intel Xeon).", "r²SCAN single point with band energies (14 atoms, 60 k-points, bands at 21 k-points): 8 s on 4 vCPUs (AMD EPYC).", "Together these used 14 vCPU-minutes."]}}